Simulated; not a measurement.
{"material": "amorphous SiO₂/largely crystalline HfO₂ with an oxide layer of 75% Tm and 25% In", "family": "dipole layers between amorphous silica and largely crystalline hafnia", "design": {"dopant": "Tm", "codopant": "In", "share": 25}, "added_cations_1e14_per_cm2": {"In": 1.81, "Tm": 5.44}, "method": "Learned potentials made this structure. NEP89 quenched the two films, and PET-MAD relaxed them, and then, with every mass set to 25 u, melted the middle of the stack at 5000 K, held it at 3200 K for 4.5 ps, cooled it to 1400 K in 9 ps and then to 100 K, and relaxed it. r²SCAN in our DFT code at 500 eV (PAW, Γ point, dipole correction) then relaxed it for up to 12 steps, towards 0.12 eV/Å. Atoms tagged 0 stayed where the potentials put them, and those tagged 2 moved as one body. The undoped stacks' and crystalline oxides' values were calculated beforehand in our DFT code, with the same PAW files. A threshold shift is the vacuum step of a blank, which is the same stack with a layer of HfO₂, less this stack's. The learned potential is poor for open 4f shells, so it melted Lu in place of Tm, and only the DFT relaxation tells the two apart. There Tm is trivalent, with its 4f electrons held in the core, so their levels are left out of the gap.", "check_against_measurements": "This method missed its check: for six elements, differences between mean shifts were 0.32 V off, where 0.25 was allowed and predicting no change gives 0.44. That supports a large change's direction, and not its size. The other quantities are unchecked. No measured shift was compared for In. No measured shift was compared for Tm.", "limits": "There is no silicon channel, gate metal or fixed charge, and the layer was put at the interface by hand. The potentials have no explicit long-range electrostatics. PET-MAD's energies favour large dipoles more than r²SCAN's do, so it probably exaggerates differences between layers. The slab's free faces can set its gap. The melt's height is fixed by an assumed volume for each oxide, which the added thickness mostly repeats.", "note": "This is one small glass. Its step scatters from glass to glass by 0.6 to 1.2 V, depending on the layer, so only the mean of many is a prediction. A state's shares are as our DFT code divides it among the atoms, and another division would give other shares.", "caution": "Some of these results are doubtful; see the notes after them.", "zero_of_the_shifts": "The blank only adds HfO₂ to HfO₂, which should shift nothing, yet its vacuum step lies 0.26 ± 0.05 V from that of the stack with no layer, for an unknown cause. So the zero of these shifts is unsure by about that much, and those from the blank were mostly more negative than the measured ones. This layer's mean shift is negative from the blank and positive from the stack with no layer, so the calculation doesn't show which way it moves a threshold.", "threshold_shift_of_all_cells_V": {"mean": -0.171, "standard_error": 0.075, "cells": 128, "mean_from_the_stack_with_no_layer": 0.094}, "r2SCAN": {"vacuum_step_hafnia_less_silica_eV": -0.841, "slab_gap_eV": 3.531, "highest_filled_state_shares": {"Si": 0.02, "O": 0.95, "Hf": 0.02, "In": 0.01, "Tm": 0.0}, "lowest_empty_state_shares": {"Si": 0.02, "O": 0.5, "Hf": 0.08, "In": 0.37, "Tm": 0.03}, "threshold_shift_V": -0.991, "largest_force_left_eV_per_angstrom": 0.23, "dopants": {"In": {"effective_coordination_number": 4.5, "oxygen_bond_angstrom": 2.129, "share_of_its_oxygens_on_Si": 0.33, "share_of_its_oxygens_on_Hf": 0.78}, "Tm": {"effective_coordination_number": 5.22, "oxygen_bond_angstrom": 2.209, "share_of_its_oxygens_on_Si": 0.36, "share_of_its_oxygens_on_Hf": 0.71}}, "Si_O_Si_bridges": 41, "oxygens_on_one_Si": 14, "O_O_bonds": 0}, "structure_from_the_learned_potentials": {"cell_angstrom": [10.5, 10.5, 29.0], "elements": "Si O O O O Si O Si O O O O O O O O Si O O O O Si Si O Si Si Si Si O O O O O O O O O Si O O O Si Si O O O Si O Si Si Si Si O O Si O O O O O O O Si Si O O Si Si O Si O O Hf O O O Hf O O Hf O Hf Hf Hf O O O Hf Hf Hf O O O O O O O O O O O Hf O Hf Hf O O O Hf Hf O Hf O Hf O O O O O Hf Hf O O O O O Hf O O O O Hf Hf O Hf O O O O O O O Hf Hf O O O O O In In O O O O Tm O Tm O Tm Tm Tm Tm O", "tags": "11111001100110100000000001110111011111111100100110011011011010110000000121211111112121121212121212212222112111111121222221222111221221112222122211111111111111111111", "positions_angstrom": [[1.399, 0.454, 11.595], [5.524, 1.958, 11.72], [6.207, 1.121, 17.851], [0.661, 6.976, 12.059], [4.221, 0.191, 10.28], [8.188, 0.898, 6.714], [1.486, 5.811, 5.065], [4.243, 0.947, 11.708], [9.883, 4.726, 11.379], [5.612, 6.841, 7.062], [10.018, 4.666, 8.325], [7.663, 1.339, 10.215], [3.721, 6.474, 15.531], [2.063, 1.444, 7.685], [9.767, 6.967, 9.862], [3.98, 1.221, 5.737], [5.26, 0.381, 6.307], [0.76, 6.857, 7.381], [5.217, 0.581, 7.908], [10.128, 4.132, 5.818], [8.543, 2.496, 7.041], [6.962, 6.324, 7.86], [1.515, 7.2, 5.974], [6.756, 0.891, 5.902], [4.861, 9.972, 9.016], [0.175, 6.039, 10.839], [8.74, 0.443, 9.436], [6.182, 1.702, 16.267], [9.312, 0.175, 5.74], [2.715, 1.428, 11.822], [8.018, 2.863, 12.276], [6.174, 9.796, 19.762], [3.102, 7.544, 6.188], [9.105, 9.496, 10.087], [4.382, 10.441, 13.003], [1.845, 1.921, 14.298], [7.542, 7.614, 10.991], [0.604, 8.202, 13.145], [1.502, 0.079, 10.012], [10.061, 1.358, 9.11], [6.221, 6.055, 9.335], [7.149, 1.619, 11.732], [1.259, 4.335, 5.779], [4.125, 8.691, 8.323], [1.368, 5.625, 9.771], [7.865, 5.227, 6.995], [2.407, 1.551, 6.055], [6.234, 6.049, 15.77], [9.042, 4.1, 12.646], [0.943, 5.465, 8.202], [9.067, 4.085, 7.074], [8.564, 7.999, 9.743], [7.332, 2.826, 16.406], [0.387, 9.993, 7.604], [0.369, 2.015, 13.703], [3.945, 7.864, 18.155], [1.448, 0.438, 5.359], [5.996, 9.018, 9.79], [1.299, 5.384, 15.231], [7.754, 7.709, 8.293], [4.051, 9.491, 16.128], [8.077, 10.421, 8.059], [6.039, 7.378, 10.315], [2.074, 6.76, 15.448], [0.643, 8.482, 5.422], [5.111, 9.277, 5.983], [0.287, 9.986, 5.981], [4.492, 8.036, 6.866], [2.027, 2.975, 5.321], [0.948, 0.635, 8.606], [1.867, 4.512, 7.282], [4.716, 2.471, 15.92], [8.559, 9.761, 22.396], [8.215, 5.246, 13.354], [4.678, 9.754, 23.882], [3.606, 2.799, 20.183], [10.128, 1.153, 19.862], [3.493, 0.935, 18.165], [0.853, 2.781, 19.929], [2.284, 6.449, 18.691], [6.088, 2.72, 19.905], [5.089, 8.092, 19.818], [0.724, 0.999, 23.493], [5.181, 7.842, 16.152], [7.444, 1.012, 22.113], [6.17, 6.36, 19.805], [8.965, 7.901, 18.358], [5.976, 1.007, 23.507], [7.756, 6.237, 18.286], [3.316, 6.245, 22.402], [3.623, 6.224, 20.259], [1.869, 9.747, 23.921], [8.881, 6.024, 16.439], [4.678, 6.248, 23.884], [0.905, 0.378, 18.508], [1.871, 6.244, 23.921], [1.474, 8.385, 19.13], [7.124, 6.26, 23.935], [1.873, 2.746, 23.92], [8.827, 6.186, 20.201], [4.728, 4.504, 21.919], [0.726, 7.997, 23.498], [4.724, 1.002, 21.921], [0.725, 4.497, 23.496], [10.44, 0.746, 16.624], [3.656, 9.742, 20.222], [4.681, 2.756, 23.876], [9.873, 1.072, 14.617], [7.554, 2.836, 18.503], [10.189, 7.92, 19.882], [1.707, 7.848, 14.286], [4.844, 0.966, 19.695], [1.11, 4.817, 18.208], [10.273, 4.524, 19.846], [9.971, 1.011, 21.909], [3.703, 4.628, 18.082], [9.976, 8.006, 21.914], [4.728, 7.996, 21.924], [9.928, 9.76, 23.867], [5.975, 4.507, 23.509], [8.562, 6.26, 22.402], [1.756, 7.439, 16.897], [7.446, 8.008, 22.116], [7.124, 2.758, 23.929], [7.121, 9.758, 23.926], [8.912, 9.902, 16.417], [4.985, 4.54, 19.766], [8.921, 1.239, 18.241], [2.198, 0.997, 22.105], [9.93, 6.255, 23.875], [8.804, 2.772, 20.294], [8.56, 2.761, 22.398], [3.314, 9.748, 22.404], [9.146, 9.784, 20.208], [2.569, 9.588, 17.806], [6.537, 8.376, 14.499], [9.973, 4.509, 21.913], [2.202, 7.996, 22.112], [7.446, 4.514, 22.118], [2.198, 4.496, 22.107], [8.934, 4.389, 18.318], [9.932, 2.757, 23.869], [5.977, 8.004, 23.511], [3.314, 2.748, 22.398], [1.684, 10.378, 16.142], [0.526, 2.649, 16.821], [7.317, 0.188, 12.503], [1.235, 9.57, 12.437], [6.339, 4.543, 18.137], [10.354, 4.569, 16.416], [4.997, 4.557, 16.341], [5.043, 7.355, 11.544], [6.391, 0.557, 15.194], [10.155, 3.484, 13.696], [9.577, 8.368, 13.748], [5.887, 8.99, 12.59], [0.224, 1.428, 12.153], [8.056, 6.731, 14.688], [6.515, 7.972, 17.673], [3.434, 0.71, 14.968], [7.788, 9.733, 18.256], [2.266, 2.815, 18.359], [8.255, 10.165, 14.448], [0.871, 6.228, 20.187]]}, "structure_after_r2SCAN": {"cell_angstrom": [10.5, 10.5, 29.0], "elements": "Si O O O O Si O Si O O O O O O O O Si O O O O Si Si O Si Si Si Si O O O O O O O O O Si O O O Si Si O O O Si O Si Si Si Si O O Si O O O O O O O Si Si O O Si Si O Si O O Hf O O O Hf O O Hf O Hf Hf Hf O O O Hf Hf Hf O O O O O O O O O O O Hf O Hf Hf O O O Hf Hf O Hf O Hf O O O O O Hf Hf O O O O O Hf O O O O Hf Hf O Hf O O O O O O O Hf Hf O O O O O In In O O O O Tm O Tm O Tm Tm Tm Tm O", "tags": "11111001100110100000000001110111011111111100100110011011011010110000000121211111112121121212121212212222112111111121222221222111221221112222122211111111111111111111", "positions_angstrom": [[1.566, 0.523, 11.546], [5.638, 2.094, 11.672], [6.633, 1.393, 17.774], [0.811, 7.051, 11.998], [4.351, 0.194, 10.332], [8.188, 0.898, 6.714], [1.486, 5.811, 5.065], [4.362, 1.08, 11.686], [9.937, 4.83, 11.327], [5.612, 6.841, 7.062], [10.018, 4.666, 8.325], [7.698, 1.414, 10.168], [4.285, 6.661, 15.354], [2.063, 1.444, 7.685], [9.84, 7.04, 9.828], [3.98, 1.221, 5.737], [5.26, 0.381, 6.307], [0.76, 6.857, 7.381], [5.217, 0.581, 7.908], [10.128, 4.132, 5.818], [8.543, 2.496, 7.041], [6.962, 6.324, 7.86], [1.515, 7.2, 5.974], [6.756, 0.891, 5.902], [4.861, 9.972, 9.016], [0.261, 6.124, 10.806], [8.751, 0.465, 9.425], [6.604, 1.983, 16.186], [9.312, 0.175, 5.74], [2.838, 1.564, 11.674], [8.165, 2.922, 12.25], [6.587, 10.103, 19.78], [3.102, 7.544, 6.188], [9.106, 9.527, 10.086], [4.521, 10.65, 13.027], [2.111, 2.068, 14.141], [7.596, 7.621, 10.975], [0.917, 8.267, 13.092], [1.573, 0.09, 9.975], [10.079, 1.369, 9.103], [6.231, 6.068, 9.344], [7.251, 1.711, 11.701], [1.259, 4.335, 5.779], [4.125, 8.691, 8.323], [1.425, 5.661, 9.738], [7.865, 5.227, 6.995], [2.407, 1.551, 6.055], [6.81, 6.391, 16.126], [9.169, 4.175, 12.615], [0.943, 5.465, 8.202], [9.067, 4.085, 7.074], [8.595, 8.02, 9.722], [7.806, 3.045, 16.306], [0.387, 9.993, 7.604], [0.612, 2.152, 13.61], [4.299, 8.109, 18.047], [1.448, 0.438, 5.359], [6.019, 9.004, 9.754], [1.988, 5.304, 15.064], [7.754, 7.709, 8.293], [4.421, 9.765, 16.064], [8.077, 10.421, 8.059], [6.072, 7.393, 10.335], [2.592, 6.771, 15.272], [0.643, 8.482, 5.422], [5.111, 9.277, 5.983], [0.287, 9.986, 5.981], [4.492, 8.036, 6.866], [2.027, 2.975, 5.321], [0.948, 0.635, 8.606], [1.867, 4.512, 7.282], [5.158, 2.79, 15.83], [9.028, 10.026, 22.29], [8.34, 5.301, 13.36], [5.147, 10.019, 23.776], [4.035, 3.064, 20.079], [10.578, 1.44, 19.778], [3.96, 1.247, 18.018], [1.262, 3.076, 19.859], [2.676, 6.674, 18.572], [6.536, 2.954, 19.863], [5.524, 8.35, 19.682], [1.193, 1.265, 23.387], [5.548, 8.168, 16.159], [7.913, 1.277, 22.007], [6.592, 6.606, 19.586], [9.268, 8.095, 18.249], [6.445, 1.272, 23.4], [8.079, 6.457, 18.008], [3.785, 6.51, 22.296], [4.068, 6.5, 20.155], [2.338, 10.012, 23.814], [9.466, 6.26, 16.228], [5.148, 6.514, 23.778], [1.397, 0.724, 18.46], [2.34, 6.51, 23.814], [1.779, 8.62, 18.877], [7.593, 6.526, 23.828], [2.343, 3.011, 23.814], [9.261, 6.443, 20.147], [5.198, 4.77, 21.812], [1.196, 8.263, 23.391], [5.194, 1.267, 21.815], [1.195, 4.763, 23.39], [10.806, 0.959, 16.555], [4.036, 10.005, 20.031], [5.15, 3.022, 23.769], [10.162, 1.243, 14.583], [7.98, 3.085, 18.426], [10.544, 8.131, 19.757], [2.1, 7.828, 14.119], [5.299, 1.255, 19.599], [1.473, 5.035, 18.104], [10.644, 4.814, 19.729], [10.44, 1.277, 21.803], [4.072, 4.918, 18.006], [10.445, 8.271, 21.807], [5.198, 8.262, 21.818], [10.398, 10.026, 23.761], [6.444, 4.772, 23.402], [9.031, 6.526, 22.296], [2.194, 7.38, 16.707], [7.916, 8.274, 22.01], [7.593, 3.024, 23.822], [7.59, 10.024, 23.819], [9.259, 10.122, 16.361], [5.386, 4.788, 19.675], [9.366, 1.49, 18.156], [2.667, 1.262, 21.999], [10.399, 6.521, 23.769], [9.235, 3.046, 20.182], [9.029, 3.027, 22.291], [3.784, 10.013, 22.297], [9.597, 10.035, 20.089], [3.011, 9.91, 17.819], [6.856, 8.558, 14.447], [10.442, 4.774, 21.806], [2.671, 8.261, 22.006], [7.915, 4.779, 22.012], [2.667, 4.762, 22.001], [9.262, 4.703, 18.211], [10.401, 3.022, 23.763], [6.446, 8.27, 23.405], [3.783, 3.014, 22.292], [2.056, 10.584, 16.117], [0.943, 2.848, 16.703], [7.434, 0.282, 12.464], [1.509, 9.637, 12.388], [6.679, 4.674, 18.046], [10.873, 4.779, 16.24], [5.378, 4.863, 16.291], [5.119, 7.419, 11.597], [6.735, 0.803, 15.134], [10.377, 3.611, 13.584], [9.919, 8.487, 13.74], [5.972, 9.11, 12.583], [0.378, 1.474, 12.106], [8.435, 6.912, 14.581], [6.794, 8.439, 17.694], [3.755, 1.024, 15.002], [8.196, 10.02, 18.246], [2.65, 3.06, 18.282], [8.537, 10.326, 14.402], [1.292, 6.492, 20.071]]}, "notes_on_the_results": {"known_limit": "Where our DFT code holds a lanthanide's 4f shell in the core, it uses pslibrary's PAW files with an added f projector. That projector was set by agreement with VASP, so a repeat in VASP isn't wholly independent. "}, "run_times": ["melt and quench of 2 cells with the learned potential PET-MAD, 64 runs (164 atoms): 2,062 to 6,628 s each on 4 vCPUs (AMD EPYC, Intel Xeon).", "r²SCAN relaxation in our DFT code, 128 runs (164 atoms): 166 to 1,168 s each on 16 vCPUs (AMD EPYC, Intel Xeon).", "HSE06 single point in our DFT code, 4 runs (164 atoms): 522 to 1,091 s each on 16 vCPUs (AMD EPYC, Intel Xeon)."]}